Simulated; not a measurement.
{"material": "amorphous Sn₇₀Mg₃₀ oxide", "nominal_atomic_percent": {"Mg": 11.11, "O": 62.96, "Sn": 25.93}, "how_its_cells_were_made": "The learned potential PET-MAD-S 1.6 cooled 6 melts of about 100 atoms (starting temperature 3300 to 3800 K) at 72 to 84 K/ps, with its pressure corrected to DFT's, to 45% of their starting temperature, and then to 300 K in a few ps. VASP, in r²SCAN+rVV10 without spin, then relaxed each glass's atoms and volume at 0 K. Springs kept the hot anions from pairing. So fast a quench leaves more disorder than a real glass has, and the composition may really crystallise or unmix.", "cell": "Number 3 of 6. One cell's values scatter about the glass's.", "atoms_in_the_cell": {"Mg": 11, "O": 63, "Sn": 26}, "structure": {"method": "A learned potential's quench, last relaxed in r²SCAN+rVV10 by our DFT code.", "cubic_cell_side_angstrom": 10.742, "positions_angstrom": {"Mg": [[4.19, 5.49, 3.57], [1.4, 1.15, 1.5], [3.64, 9.43, 5.06], [10.08, 9.4, 10.05], [8.42, 4.38, 9.83], [6.79, 2.79, 3.08], [9.14, 2.59, 6.05], [4.79, 8.42, 7.48], [7.15, 5.67, 1.67], [3.26, 10.67, 9.67], [3.42, 5.52, 6.71]], "O": [[5.09, 1.71, 2.04], [9.33, 2.67, 10.12], [2.37, 2.9, 4.72], [3.58, 8.6, 2.73], [5.76, 6.7, 2.83], [5.91, 6.42, 0.07], [0.66, 4.89, 1.71], [4.7, 7.71, 5.58], [2.67, 3.84, 7.55], [8.14, 9.23, 10.58], [1.68, 0.37, 5.86], [7.26, 1.11, 0.19], [7.47, 9.11, 5.52], [3.1, 9.12, 8.38], [9.94, 6.9, 5.71], [4.05, 6.56, 8.47], [2.45, 2.88, 2.12], [3.67, 0.27, 3.82], [7.1, 2.59, 6.82], [0.84, 7.42, 3.16], [1.5, 6.23, 7.34], [5.23, 4.85, 7.05], [8.69, 0.68, 5.69], [7.99, 3.71, 4.33], [6.16, 1.3, 4.61], [9.99, 5.24, 8.87], [8.01, 1.37, 2.69], [2.83, 5.74, 4.87], [0.21, 4.92, 4.46], [4.95, 0.93, 9.78], [5.35, 9.3, 0.69], [0.11, 8.26, 0.78], [8.66, 6.21, 0.3], [7.18, 6.18, 5.23], [6.04, 8.58, 8.97], [1.87, 0.78, 8.45], [8.74, 8.13, 8.17], [0.18, 2.75, 7.47], [1.35, 3.08, 10.03], [10.63, 0.42, 0.21], [6.6, 3.61, 9.44], [4.19, 2.06, 6.26], [10.62, 2.3, 2.01], [1.79, 5.64, 9.99], [2.82, 7.95, 0.29], [0.65, 8.5, 8.83], [6.14, 9.52, 3.29], [2.79, 10.6, 0.89], [2.06, 8.49, 5.79], [8.73, 6.27, 2.83], [9.98, 10.72, 8.41], [7.37, 5.93, 8.59], [3.55, 5.66, 1.75], [7.18, 0.11, 8.01], [6.94, 3.75, 1.38], [10.43, 9.48, 6.1], [4.2, 3.9, 10.41], [10.6, 2.1, 4.7], [5.25, 3.87, 4.14], [1.18, 10.51, 2.95], [9.35, 9.88, 3.42], [8.74, 4.6, 6.51], [4.79, 10.16, 6.54]], "Sn": [[7.65, 10.67, 4.03], [7.49, 7.49, 9.85], [5.74, 2.55, 0.19], [1.7, 8.88, 1.91], [6.6, 4.22, 5.82], [2.28, 7.38, 9.14], [1.21, 6.8, 5.13], [4.51, 7.39, 1.25], [5.88, 1.01, 6.67], [4.54, 10.45, 2.12], [10.71, 0.08, 4.53], [2.16, 2.14, 6.66], [0.84, 3.36, 3.4], [4.17, 2.14, 4.17], [9.06, 1.55, 1.05], [1.04, 4.49, 8.48], [6.5, 10.31, 9.9], [10.31, 6.56, 1.64], [1.32, 9.7, 7.32], [8.68, 9.88, 7.04], [5.36, 5.11, 9.07], [9.02, 5.43, 4.58], [9.13, 6.31, 7.47], [2.42, 4.33, 0.68], [6.29, 7.84, 4.49], [0.09, 1.62, 9.24]]}}, "density": {"method": "The volume that VASP's r²SCAN+rVV10 gave after the learned potential's quench.", "known_error": "It was 4% from the measured density (root mean square) in 45 oxide glasses and dense films.", "g_per_cm3": 5.84}, "thermal_conductivity": {"method": "Calculated by the harmonic theory of Allen and Feldman, in r²SCAN+rVV10 without spin, by our plane-wave PAW DFT code. That relaxed the cell's atoms again at its volume, to 0.003 eV/Å, and found its force constants by perturbation theory, at 500 eV and Γ. They were interpolated to 4×4×4 wavevectors, with the long-ranged forces of the Born charges. A mode's diffusivity sums its couplings to the others by the heat flux, and we gave that sum's delta function a Gaussian's standard deviation of 1.2 meV, which is four spacings of the lower half of the modes. The modes have Bose–Einstein statistics, and the structure is frozen at every temperature. Anharmonicity, the long free paths of sound waves, any electrons' heat and a film's interfaces are left out.", "known_error": "It usually reads low, and it failed its check on films. For about 55 bulk oxide glasses at room temperature, it gave a median 0.8 of the measured value, and 0.65 to 1.1 for eight in ten. About a quarter of those were measured as diffusivities, which we multiplied by our own heat capacities. For 19 oxide and nitride films the median was 0.8 too, but that range was 0.5 to 1.6, and it predicted the changes between one laboratory's films no better than assuming none. In–Zn and In–Ga–Zn oxides read 0.45 to 0.75, and no oxide of Hf or Zr could be checked. Other temperatures are nearly unchecked, and the cold values can be much lower still, as Si₃N₄'s was at 100 K.", "at_300_k_w_per_m_k": 0.853, "along_x_y_and_z_at_300_k_w_per_m_k": [0.88, 0.87, 0.81], "by_temperature_w_per_m_k": {"100 K": 0.432, "150 K": 0.597, "200 K": 0.714, "250 K": 0.796, "300 K": 0.853, "400 K": 0.924, "500 K": 0.962, "600 K": 0.985}}, "dielectric_response": {"method": "Perturbation theory in r²SCAN+rVV10 by our DFT code, on a shifted 2×2×2 mesh, with the ions' part from the harmonic modes at Γ. One soft mode can dominate that part in a cell.", "known_error": "These weren't themselves checked against measurements. In 356 oxide cells both constants were a median 2% above those of a method in VASP, whose static constant erred by about 25% against measured oxides. That one was 1.6 to 1.8 times too high for five of nine films with much La or Zr, and only 0.4 to 0.6 of the four highest measured constants, those of Nb₂O₅, SrTa₂O₆, LaLuO₃ and a bismuth borate.", "electronic_dielectric_constant": 3.91, "static_dielectric_constant": 12.5, "mean_born_charges_e": {"Mg": 2.12, "O": -2.02, "Sn": 4.0}}, "run_times": ["r²SCAN+rVV10 relaxation, perturbation theory with a field and Allen–Feldman sums in our DFT code (100 atoms): 576 s on 16 vCPUs (AMD EPYC)."]}